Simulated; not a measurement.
{"formula": "Cu3Al", "space_group": "Pmmn", "property": "optical response and colour of a metal", "method": {"name": "r²SCAN", "program": "dft", "known_error": "In our tests on 21 metals, its reflectance near 633 nm missed the measured one by 4 percentage points in the median, but by 19 to 28 in copper, TiN and AuAl₂, and in an earlier test by 38 in VN."}, "notes": ["The spectrum is that of independent particles, without local fields or spin–orbit coupling. The free electrons' damping isn't calculated, but taken as 0.1 eV. The transitions between bands are smeared by 0.1 eV, and their lifetimes, which would smooth peaks and dips, are left out.", "A reflectance is a flat surface's at normal incidence, and the colour is that of its mirror reflection in daylight. They and ε are means over polarisations. The film is free-standing and has that mean ε, and the sunlight is AM1.5G. The sphere is far smaller than the wavelength, and a value for a range is a mean over photon energy. The dip is the lowest clear local minimum from 390 to 750 nm, and its place is only rough.", "r²SCAN puts the filled d bands of Cu too high, so any transitions from them begin too low, in a true metal by some tenths of an eV.", "The lowest plasmon is taken as the first energy at which ε₁ rises through zero with an ε₂ under 2, or under 5 if that zero is sharp. The strongest peak of energy loss can lie far higher. Over 8 eV ε₁ often grazes zero, so the plasmon can be many eV wide, and another zero could have counted. Its energy hasn't been tested against measurement."], "values": {"unscreened_plasma_energy_of_free_electrons_eV": 8.16, "least_unscreened_plasma_energy_over_polarisations_eV": 7.57, "polarisation_of_plasmon_and_onset": "along a", "lowest_plasmon_eV": 14.21, "interband_onset_eV": null, "reflectance_percent": {"450 nm": 37, "550 nm": 68, "633 nm": 85, "650 nm": 86}, "permittivity_at_633_nm": {"ε1": -14, "ε2": 5.4}, "dip_in_reflectance": {"wavelength_nm": 420, "reflectance_percent": 31}, "interband_ε2": {"0.5 eV": 34, "0.75 eV": 25, "1 eV": 26, "1.25 eV": 17, "1.5 eV": 9.1, "2 eV": 4.4, "3 eV": 7.3, "5 eV": 7.0}, "plasmonic_quality_−ε1/ε2_at_633_nm": 2.7, "colour_CIELAB": {"L*": 87, "a*": 2, "b*": 30, "C*": 30}, "sunlight_absorbed_by_an_opaque_piece_percent": 23, "daylight_through_a_10_nm_film_percent": 51, "width_of_hyperbolic_range_eV": 0.0, "absorption_of_a_small_sphere_in_water_um2_per_um3": {"400 to 700 nm": 29, "700 to 1350 nm": 1.6}, "mean_interband_ε2_from_800_to_2500_nm": 21}, "structure": {"origin_choice": 2, "cell": {"a": 4.191, "b": 5.131, "c": 4.48}, "sites": [["Cu", "2a", 0.25, 0.25, 0.1666], ["Cu", "4e", 0.25, 0.0009, 0.6633], ["Al", "2b", 0.25, 0.75, 0.1639]], "relaxed_in": "r²SCAN", "starting_structure": "a calculated one from the Materials Project"}, "ground_state": {"method": "r²SCAN", "program": "dft", "energy_above_hull_meV_per_atom": 0, "magnetic_order": "none"}, "notes_on_the_results": {"notes": ["The DFT code found the electrons' ground state again for the spectrum, with its own PAW datasets, at the structure that an earlier build had relaxed. The spectrum's ε₁ includes, at each photon energy, the part from the empty bands above those that are summed, and from the atoms' cores where their datasets allow that.", "The free electrons' plasma energy is 8.16 eV (9.0 along a, 7.6 along b and 7.8 along c). The plasmon is given for light polarised along a, where the crystal conducts best. That polarisation's ε₁ first rises through zero at 3.00 eV, but with an ε₂ of 9.3 that is too damped to count as a plasmon. The lowest zero that is sharp, or has little loss, is the plasmon at 14.21 eV. By axis, the lowest plasmons are: none under 8 eV (a zero at 3.00 eV is too damped) along a, 2.77 eV along b and none under 8 eV (a zero at 2.80 eV is too damped) along c.", "Up to 8 eV, the mean ε₂ of the transitions between bands has a local peak of 14 at 3.4 eV. For light polarised along a, the ε₂ of the transitions between bands is already over 1 at 0.3 eV, the lowest energy that is looked at, so no onset is given. A clear window, in which it stays under 1 just above the plasmon, is looked for only where the plasmon lies under 5 eV.", "At 633 nm, depending on the polarisation, it reflects 89% along a, 84% along b and 83% along c, a contrast of 6 points.", "Between 0.5 and 5 eV, a small sphere of it in water absorbs with its most prominent peak at 2.56 eV, where its cross-section for each volume is 51 μm² per μm³ and ε is −3.4 + 4.2i for the polarisation that absorbs most. By 5 eV that cross-section has risen further, to 74. The sphere's plasmon needs ε₁ near −3.5 and a small ε₂.", "From 3.22 eV to 3.46 eV, ε₁ is negative for one polarisation and positive for another, and that is the widest of several such stretches. But to count as hyperbolic it has to be larger in size than ε₂ in both, and no such range is 0.05 eV wide. Within that stretch it comes nearest at 3.38 eV, where ε is −1.2 + 12i along a, 0.75 + 15i along b and 1.3 + 14i along c.", "ε₁ only grazes zero at the plasmon of 14.21 eV, so a small change in ε₁ would remove that crossing. At energies just above the plasmon it stays under 0.02, and it turns negative again at 14.87 eV. Its widest positive stretch after that is from 15.52 eV to the spectrum's end, at 20.97 eV."]}, "run_times": {"this_property": ["r²SCAN single point with independent-particle optics (8 atoms, 588 k-points, 34 empty bands, k·p interpolation between 294 of the k-points): 42 s on 16 vCPUs (Intel Xeon)."]}}